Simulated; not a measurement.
{"formula": "Cs2BaPu3O12", "space_group": "P-1", "property": "effective masses", "method": {"name": "r²SCAN without spin–orbit coupling or phonons, as the bare bands' conductivity masses, averaged over each edge's carriers at 300 K", "program": "The DFT code and BoltzTraP2 26.3.1"}, "notes": ["A carrier's mass is the harmonic mean over directions.", "The distance to the next band is the least at one k-point, among the states within 0.1 eV of the edge.", "A density-of-states mass is that of one band with both spins which would hold as many carriers.", "The moments are held in their order, which a real crystal may have lost at 300 K. Another order, even of nearly the same energy, can halve or double a heavy mass.", "Values are capped at 50 mₑ. A heavier mass is only rough, and the interpolation's noise can make it far too light.", "In reality an actinide's 5f bands are much changed by spin–orbit coupling and by correlation, which are left out, so the figures for any edge that is made of them are only a rough guide.", "Coordinates of k are in the reciprocal axes of the conventional cell.", "The remaining notes are on the crystal's structure and ground state.", "A partly filled 5f shell has several states in r²SCAN, and a calculation can end in one that is up to 0.1 eV per atom above the lowest, with another gap and another ranking of the magnetic orders. An order of the 5f electrons can distort a crystal far more here than it really does: in our tests it strained a cubic one by 3.5%.", "r²SCAN puts the filled 5f levels of plutonium too high and the empty ones too low, so the real gap may be much wider than r²SCAN's, as it was by 1.5 to 2 eV in our tests of three dioxides.", "With spin–orbit coupling a gap in r²SCAN is usually too narrow, so it needn't be nearer the real one than the gap without.", "r²SCAN can choose the wrong magnetic order, or give one to a crystal that really has none."], "caution": "Some of these results are doubtful; see the notes after them.", "values": {"electron_mass_mₑ": 7.0, "electron_masses_by_direction_mₑ": {"at 20° from the normal to the ab plane": 3.4, "at 8° from [1−10]": 7.7, "at 4° from [111]": "over 50"}, "electron_density_of_states_mass_mₑ": 5.5, "effective_density_of_conduction_states_at_300_K_per_cm3": 3.2e+20, "conduction_bottom_at": "zone-boundary point k = (0.5, 0.5, 0.5)", "distance_to_the_next_conduction_band_of_its_spin_eV": 0.04, "distance_to_the_conduction_bottom_of_the_other_spin_eV": 0.05, "hole_mass_mₑ": 17, "hole_masses_by_direction_mₑ": {"at 11° from [1−10]": 7.9, "at 16° from [11−1]": 30, "at 13° from [011]": "over 50"}, "hole_density_of_states_mass_mₑ": 7.7, "effective_density_of_valence_states_at_300_K_per_cm3": 5.4e+20, "valence_top_at": "zone-boundary point k = (0, 0.5, 0)", "distance_to_the_next_valence_band_of_its_spin_eV": 0.36, "distance_to_the_valence_top_of_the_other_spin_eV": 0.54}, "structure": {"cell": {"a": 7.338, "b": 7.648, "c": 7.683, "alpha": 62.77, "beta": 63.32, "gamma": 63.58}, "sites": [["Cs", "2i", 0.3666, 0.3876, 0.3923], ["Ba", "1a", 0, 0, 0], ["Pu", "1b", 0, 0, 0.5], ["Pu", "1c", 0, 0.5, 0], ["Pu", "1d", 0.5, 0, 0], ["O", "2i", 0.0127, 0.6959, 0.6859], ["O", "2i", 0.1916, 0.9906, 0.5976], ["O", "2i", 0.196, 0.5938, 0.9893], ["O", "2i", 0.2306, 0.2696, 0.8891], ["O", "2i", 0.2429, 0.8872, 0.2594], ["O", "2i", 0.4702, 0.8836, 0.8623]], "relaxed_in": "r²SCAN", "starting_structure": "a calculated one from the Alexandria database"}, "ground_state": {"method": "r²SCAN", "program": "dft", "energy_above_hull_meV_per_atom": 1, "magnetic_order": "ferrimagnetic"}, "notes_on_the_results": {"notes": ["Electrons, whose edge lies at the zone-boundary point k = (0.5, 0.5, 0.5): 3.42 mₑ at 20° from the normal to the ab plane, 7.69 at 8° from [1−10] and 170 at 4° from [111], with a harmonic mean of 7.01. Their density-of-states mass, that of one band with both spins which would hold as many carriers as all their valleys do, is 5.51 mₑ. At the edge's own wavevector, the next band of its spin lies 0.12 eV higher. Among the states within 0.1 eV of the edge, that vertical distance falls to about 0.04 eV. The other spin's edge lies about 0.05 eV higher.", "Holes, whose edge lies at the zone-boundary point k = (0, 0.5, 0): 7.87 mₑ at 11° from [1−10], 29.6 at 16° from [11−1] and 66 at 13° from [011], with a harmonic mean of 17.0. Their density-of-states mass, that of one band with both spins which would hold as many carriers as all their valleys do, is 7.75 mₑ. At the edge's own wavevector, the next band of its spin lies 0.51 eV lower. Among the states within 0.1 eV of the edge, that vertical distance falls to about 0.36 eV. The other spin's edge lies about 0.54 eV lower.", "The gap of these bands, 1.05 eV, is well under HSE06's, 2.68, so their edges may be other states than the real ones, or have other shapes.", "The remaining notes are on the crystal's structure and ground state.", "The crystal's relaxation began in space group R-3m with 18 atoms in the primitive cell, and didn't keep that symmetry.", "The ground state's moments on plutonium are the spins alone, without the orbital moments that spin–orbit coupling brings. The real moments on plutonium, and their order, may be quite different, or they may vanish."], "on_the_method": {"known_error": "We have no test on magnets or on bands as narrow as its electrons' and holes', whose masses depend strongly on the functional, and whose real carriers often hop as small polarons."}}, "run_times": {"this_property": ["r²SCAN single point with band energies, 4 runs (18 atoms, 5×5×5 k-mesh, spin-polarised): from 2.1 min (bands at 320 k-points) to 3.4 min (bands at 300 k-points) on 16 vCPUs (Intel Xeon), summing to 11 min.", "BoltzTraP2, band interpolation and Boltzmann transport (18 atoms, 9 bands, 366 irreducible k-points): 11 s on 4 vCPUs (AMD EPYC).", "Together these used 2.9 vCPU-hours."]}}